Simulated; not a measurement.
{"formula": "YV2B6", "space_group": "P6/mmm", "property": "magnetic moments under pressure", "method": {"name": "r²SCAN, from cells of slightly less and more volume with the shape and atoms relaxed, at 0 K", "program": "dft", "known_error": "In our tests of r²SCAN on three strongly magnetic metals, the net moment's fall with pressure was within 12% of the measured one in two of them, but three times too small in YFe₂, and in 29 crystals whose d ln m/d ln V was 1 or more, another meta-GGA found no magnetic order in half, and typically differed by a factor of two in the rest."}, "caution": "The crystal's structure or ground state is in some doubt; see the notes after the results.", "values": {"log_moment_slope_with_log_volume": 2.74, "hydrostatic_bulk_modulus_GPa": 200}, "structure": {"cell": {"a": 5.329, "c": 3.423}, "sites": [["Y", "1a", 0, 0, 0], ["V", "2c", "1/3", "2/3", 0], ["B", "6k", 0.3418, 0, 0.5]], "relaxed_in": "r²SCAN", "starting_structure": "a guess, made by putting other elements into a known structure and scaling its cell"}, "ground_state": {"method": "r²SCAN", "program": "dft", "energy_above_hull_meV_per_atom": 172, "magnetic_order": "antiferromagnetic"}, "notes_on_the_results": {"notes": ["With 2% less and more volume (steps of 0.02 in ln V), and the shape and atoms relaxed, in the same magnetic order, the pressure changes by +4.17 and −3.84 GPa, which is a bulk modulus of 200 GPa. Each 1% of volume changes a by 0.27% and c by 0.46%.", "The integral of the spin density's size, which is 0.34 μB per atom, changes by −5.50% when squeezed and by +5.46% when stretched, so d ln m/d ln V is 2.74.", "The remaining notes are on the crystal's structure and ground state.", "Only some starts reach its moments, and DFT often gives such a metal moments that the real one lacks, so this one's may not be real."]}, "run_times": {"this_property": ["r²SCAN relaxation in a fixed cell, 5 runs (18 atoms, 800 k-points, spin-polarised): from 8 s (1 step) to 44 s (3 steps) on 16 vCPUs, summing to 1.9 min."]}}